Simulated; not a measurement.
{"formula": "C18H26N2O20Yb2", "space_group": "P-1", "property": "relaxed structure and formation energy", "method": {"name": "r²SCAN+rVV10", "program": "dft", "known_error": "On molecular and organic crystals with hydrogen in our tests, none with a Hubbard U, it put 14 formation energies 0.1 eV per atom below their measured enthalpies, and made volumes 5% too small, on average. Its competing phases and elements may have used any of our builds. Put on one zero, their energies agreed within 0.13 meV per atom in nine of ten, but about one magnetic run in fifty ended in another state."}, "notes": ["The values with spin–orbit coupling rest on a further run, with no atom moved and the spins started along c. All the others leave it out.", "The hull is built from a list of measured and predicted phases of these elements, in the same method. Most of those were relaxed by a learned potential and then loosely by DFT, which in a few left the potential's cell as it was.", "The formula unit of a net moment is YbC₉O₁₀NH₁₃.", "The formation energy leaves out zero-point energy, which matters with so much hydrogen.", "An organic compound can lie far above the hull and still keep, since its bonds change only over high barriers.", "The groups are judged by their atoms' distances, and leave out bonds to metals.", "A label such as H1 counts that element's sites, in the structure's order.", "The formation energy is relative to N₂ molecules, H₂ molecules, fcc Yb, graphite and O₂ molecules.", "Our list of phases has no other structure of this formula, so none was compared.", "r²SCAN binds trivalent Yb too weakly, by about 0.6 eV for each Yb atom beyond its usual error, and divalent YbCl₂ by 0.4, in our tests against measurement. It also puts Yb's filled 4f levels too high, which narrows the gap of a compound of divalent Yb or closes it.", "Beside the open 4f shell of trivalent Ce, Eu or Yb, the gap in r²SCAN+rVV10 usually opens at the 4f levels, and was 4 to 8 times too narrow in our tests on five oxides.", "With spin–orbit coupling a gap in r²SCAN+rVV10 is usually too narrow, so it needn't be nearer the real one than the gap without.", "r²SCAN+rVV10 can choose the wrong magnetic order, or give one to a crystal that really has none."], "caution": "Some of these results are doubtful; see the notes after them.", "structure": {"cell": {"a": 5.27, "b": 8.625, "c": 15.114, "alpha": 107.82, "beta": 90.74, "gamma": 95.22}, "sites": [["N", "2i", 0.1494, 0.1455, 0.3879], ["H", "2i", 0.0855, 0.2256, 0.2747], ["H", "2i", 0.0576, 0.0163, 0.6447], ["H", "2i", 0.0368, 0.9017, 0.8972], ["H", "2i", 0.2911, 0.8781, 0.1567], ["H", "2i", 0.2598, 0.9548, 0.0279], ["H", "2i", 0.2102, 0.5809, 0.568], ["H", "2i", 0.2385, 0.0863, 0.5057], ["H", "2i", 0.1365, 0.742, 0.9033], ["H", "2i", 0.3221, 0.1394, 0.6508], ["H", "2i", 0.4959, 0.7664, 0.1745], ["H", "2i", 0.3438, 0.6479, 0.0322], ["H", "2i", 0.4567, 0.0708, 0.103], ["H", "2i", 0.4356, 0.3833, 0.0569], ["Yb", "2i", 0.0615, 0.6507, 0.2584], ["C", "2i", 0.218, 0.2333, 0.3318], ["C", "2i", 0.2237, 0.4645, 0.9074], ["C", "2i", 0.3095, 0.7253, 0.4332], ["C", "2i", 0.3036, 0.1571, 0.4608], ["C", "2i", 0.3891, 0.6588, 0.5804], ["C", "2i", 0.4486, 0.3313, 0.3444], ["C", "2i", 0.4299, 0.5542, 0.9789], ["C", "2i", 0.4652, 0.7451, 0.5195], ["C", "2i", 0.5142, 0.4323, 0.282], ["O", "2i", 0.0426, 0.5418, 0.892], ["O", "2i", 0.1088, 0.6296, 0.4148], ["O", "2i", 0.1435, 0.1317, 0.6686], ["O", "2i", 0.1924, 0.8579, 0.9104], ["O", "2i", 0.2853, 1.0137, 0.0952], ["O", "2i", 0.231, 0.317, 0.8579], ["O", "2i", 0.3245, 0.8012, 0.1913], ["O", "2i", 0.2563, 0.5166, 0.7185], ["O", "2i", 0.3367, 0.4629, 0.235], ["O", "2i", 0.3848, 0.8007, 0.3761]], "relaxed_in": "r²SCAN+rVV10", "before_relaxation": {"source": "a measured one from the Crystallography Open Database", "space_group": "P-1", "cell": {"a": 5.345, "b": 8.952, "c": 15.662, "alpha": 104.91, "beta": 93.04, "gamma": 97.16}, "sites": [["N", "2i", 0.1526, 0.1301, 0.394], ["H", "2i", 0.0913, 0.2175, 0.2936], ["H", "2i", 0.092, 0.054, 0.65], ["H", "2i", 0.1881, 0.9313, 0.8777], ["H", "2i", 0.207, 0.7645, 0.1356], ["H", "2i", 0.2286, 0.913, 0.0534], ["H", "2i", 0.253, 0.5896, 0.5627], ["H", "2i", 0.2746, 0.0846, 0.5033], ["H", "2i", 0.281, 0.7941, 0.8876], ["H", "2i", 0.2898, 0.1733, 0.6633], ["H", "2i", 0.3212, 0.8641, 0.214], ["H", "2i", 0.3604, 0.6236, 0.0202], ["H", "2i", 0.3953, 0.0485, 0.0952], ["H", "2i", 0.4192, 0.3856, 0.0419], ["Yb", "2i", 0.0306, 0.6377, 0.2631], ["C", "2i", 0.2067, 0.2237, 0.3414], ["C", "2i", 0.2575, 0.4737, 0.8984], ["C", "2i", 0.302, 0.7229, 0.4297], ["C", "2i", 0.3131, 0.1471, 0.4653], ["C", "2i", 0.4047, 0.6573, 0.5725], ["C", "2i", 0.4285, 0.3303, 0.3549], ["C", "2i", 0.4444, 0.5523, 0.9774], ["C", "2i", 0.4658, 0.7468, 0.5144], ["C", "2i", 0.4781, 0.4317, 0.2935], ["O", "2i", 0.0891, 0.5473, 0.8774], ["O", "2i", 0.0966, 0.6323, 0.4157], ["O", "2i", 0.1471, 0.1468, 0.676], ["O", "2i", 0.1936, 0.866, 0.9085], ["O", "2i", 0.2537, 0.9946, 0.0967], ["O", "2i", 0.2745, 0.3383, 0.8509], ["O", "2i", 0.2853, 0.7687, 0.185], ["O", "2i", 0.2953, 0.5163, 0.7092], ["O", "2i", 0.2959, 0.46, 0.2499], ["O", "2i", 0.3769, 0.7905, 0.371]]}}, "values": {"formation_energy_eV_per_atom": -0.917, "energy_above_hull_meV_per_atom": 115, "cohesive_energy_eV_per_atom": 4.9, "band_gap_eV": 1.02, "gap_is_direct": true, "least_direct_gap_eV": 1.02, "density_g_per_cm3": 2.39, "volume_Å3_per_atom": 9.57, "magnetic_order": "ferromagnetic", "kind_of_order_is_decided_in_this_method": false, "net_moment_μB_per_formula_unit": 1.0, "formation_energy_with_spin_orbit_eV_per_atom": -0.921, "band_gap_with_spin_orbit_eV": 0.8, "covalent_groups_of_non_metals_per_formula_unit": {"C7H3NO4": 2, "H2O": 8, "C4H4O4": 1}, "dimensions_of_bonding": 2, "is_polar": false, "nearest_neighbours_Å": {"H–O": 0.98, "H–C": 1.08, "C–O": 1.25, "N–C": 1.33, "C–C": 1.39, "Yb–O": 2.21}, "neighbours": {"N": "2 C at 1.33 Å (119° apart)", "H1, H6, H7, H11 and H13": "1 C at 1.08 to 1.10 Å", "H2": "1 O at 1.01 Å, facing 1 N at 1.63 Å (O–H···N 165°)", "H3 and H12": "1 O at 0.98 Å, facing 1 O at 1.90 to 1.93 Å (O–H···O 164 to 166°)", "H4, H5, H8, H9 and H10": "1 O at 0.98 to 0.99 Å, facing 1 O at 1.68 to 1.73 Å (O–H···O 166 to 179°)", "Yb": "8 O at 2.21 to 2.44 Å", "C1 and C4": "1 H at 1.08 to 1.09 Å, 1 N at 1.33 Å and 1 C at 1.39 Å (N–C–C 122 to 123°)", "C2, C3 and C9": "2 O at 1.25 to 1.28 Å (119 to 125° apart) and 1 C at 1.49 to 1.50 Å", "C5": "1 H at 1.09 Å and 2 C at 1.39 Å (C–C–C 119°)", "C6 and C8": "3 C at 1.39 to 1.49 Å", "C7": "2 H at 1.09 and 1.10 Å (108° apart) and 2 C at 1.50 and 1.52 Å (C–C–C 115°)", "O1, O2, O6, O8, O9 and O10": "1 C at 1.25 to 1.28 Å and 1 Yb at 2.21 to 2.44 Å", "O3 and O7": "2 H at 0.98 to 1.01 Å (106 to 112° apart) and 1 Yb at 2.24 to 2.27 Å", "O4 and O5": "2 H at 0.98 to 0.99 Å (104 to 106° apart)"}, "lowest_mixture_of_other_formulas": [{"formula": "H2O", "space_group": "R-3", "share_of_atoms": 0.309, "formation_energy_eV_per_atom": -1.067, "structure_is_from": "the Materials Project"}, {"formula": "NH4HCO3", "space_group": "Pccn", "share_of_atoms": 0.294, "formation_energy_eV_per_atom": -0.965, "structure_is_from": "the Materials Project"}, {"formula": "C", "share_of_atoms": 0.213}, {"formula": "Yb(CO3)(OH)", "space_group": "P2_12_12_1", "share_of_atoms": 0.154, "formation_energy_eV_per_atom": -2.209, "structure_is_by_analogy": true}, {"formula": "YbO(OH)", "space_group": "P2_1/m", "share_of_atoms": 0.029, "formation_energy_eV_per_atom": -2.657, "structure_is_from": "the Materials Project"}], "energy_above_that_mixture_meV_per_atom": 115}, "measured": ["The calculation began from the structure of COD 7215984 (Liu et al., CrystEngComm, 2014, doi:10.1039/c4ce00417e)."], "notes_on_the_results": {"notes": ["DFT reaches this structure both by itself and after a learned potential has taken the relaxation's first steps. No distortion of lower symmetry was looked for, except any that an order of spins or orbitals brings, so the crystal may be unstable against one.", "The lowest orders that were compared lie within 1 meV per magnetic atom of each other, so in this method the crystal would order only below about 10 K, if at all, unless other pairs of spins couple more strongly.", "Its volume ends 9% smaller than in the measured structure from which it began. The calculation leaves out thermal and zero-point expansion.", "The strongest bonds, judged by their lengths, form layers and separate H₂O groups, and the shortest contact between those is N–H at 1.63 Å. That joins two of one kind of part, and not parts of different kinds. Between atoms other than H it is N–O at 2.62 Å.", "The magnetic order is undecided, since the lowest states are too close to rank with confidence.", "The band gap is direct, at a point near k = (0.18, −0.04, 0.43). Both edges of the gap belong to the minority spin. The conduction bands are as low at the zone-boundary point k = (0.5, 0, 0), to within 0.01 eV. Here k is in the reciprocal axes of the conventional cell.", "Its band edges weren't searched for again with spin–orbit coupling, so its gap with that may be too wide."]}, "run_times": {"relaxation_and_ground_state": ["The learned potential PET-MAD, first guess at the structure, which DFT may not use (68 atoms): 58 s on 4 vCPUs (AMD EPYC).", "r²SCAN+rVV10 single point, 31 runs: from 10 s (68 atoms, 12 k-points, light settings) to 83 s (136 atoms, 16 k-points, spin-polarised, light settings) on 16 vCPUs (AMD EPYC), summing to 17 min.", "r²SCAN+rVV10 relaxation, 7 runs (68 atoms, spin-polarised): from 35 s (24 k-points, 2 steps) to 6.3 min (30 k-points, 18 steps) on 16 vCPUs (AMD EPYC), summing to 16 min.", "r²SCAN+rVV10 single point with band energies, 3 runs (68 atoms, spin-polarised): from 32 s (12 k-points, bands at 17 k-points) to 2.1 min (64 k-points, bands at 77 k-points) on 16 vCPUs (AMD EPYC), summing to 4.2 min.", "r²SCAN+rVV10+SOC single point with band energies (68 atoms, 12 k-points, bands at 17 k-points): 89 s on 16 vCPUs (AMD EPYC).", "Together these used 10 vCPU-hours."]}}